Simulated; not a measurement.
{"formula": "Al2SbAs", "space_group": "P-4m2", "property": "a dopant's or impurity's charge states, levels and formation energy", "of": {"defect": "Cd on Al's site"}, "series": ["Guests on Al's site in Al2SbAs (P-4m2)", "Cd on Al's site in different crystals"], "results": {"r²SCAN+rVV10": {"method": {"name": "r²SCAN+rVV10 supercell at one k-point, searched from several starting structures in PBEsol, corrected for its size, and set against HSE06's band edges", "program": "VASP 6.6.1 for the supercells and the alignment of the band edges, and our DFT code for the host's permittivities, gap in HSE06 and competing phases, with our own scripts for the search, the relaxations and the size correction", "known_error": "As it's run here, 23 levels of single acceptors were 0.20 eV from measured ones on average, or 48% of their mean depth, and mostly too deep. It gave no value for 1 more, which may be the harder ones. The tests of the method as it's run here weren't blind: the calculation, and our rules for which values count, were refined after results on those cases had been seen, though nothing was fitted to them. With earlier builds and no larger supercell, a blind test missed our pass mark on 15 acceptors, whose depths were 0.20 eV from measured ones on average (75% of the mean depth), and mostly too large. Localised holes have come out as much as 0.8 eV too deep, which for Zn in Ga₂O₃ was 108% of the measured depth. Formation energies were checked only for 8 interstitial 3d metals in Si, and were 0.43 eV (16%) from measured ones on average, and mostly too low.", "formation_energies": "They are VASP's, all raised by 0.02 eV, which is our DFT code's difference from it on single points at a charge of −1, each with its own elements. That is because VASP's PAW files here are lighter."}, "values": {"host_band_gap_in_HSE06_eV": 1.33, "stable_charges": [0, -1], "further_charges_may_be_stable": true, "transition_levels": [{"charges": "0/-1", "above_valence_band_eV": null, "below_conduction_band_eV": null}], "formation_energy_with_fermi_level_at_valence_band_top_eV": {"0": null, "-1": 1.34}, "formation_energy_with_fermi_level_in_mid_gap_eV": 0.68, "growth_for_these_energies": {"favours_the_defect": "most", "chemical_potentials_from_elements_at_0_K_eV": {"Cd": 0.0, "Al": -0.32}, "in_equilibrium_with": ["the phases into which the crystal would decompose, in its place", "solid CdSb from the Materials Project", "solid AlSb from the Materials Project"]}, "unpaired_electrons": {"0": 1, "-1": 0}}, "bader_charges": {"method": "Bader's partition of r²SCAN+rVV10's density in our DFT code, on VASP's structures and spins, in units of e. They are usually much smaller than formal charges.", "by_the_cell's_charge": {"−1": {"guest": 0.42, "atom_that_it_replaces": 1.99, "nearest_neighbours": [{"element": "Sb", "count": 2, "mean_charge": -1.66, "in_the_perfect_crystal": -1.91}, {"element": "As", "count": 2, "mean_charge": -1.84, "in_the_perfect_crystal": -2.06}]}}}, "second_code": {"method": "Our DFT code repeated the stable states in r²SCAN+rVV10 as single points on VASP's structures and spins, with its own PAW files and its own energies of the elements. It then searched each for a lower electronic state, with the spin free and the atoms held. The structures, the band edges, any change in a larger supercell and any hydrogen-like estimate are taken from the first calculation, so those aren't checked. For a localised carrier only the closed shell at its structure was repeated, since its energy is taken from that.", "formation_energy_from_the_elements_in_mid_gap": {"VASP_eV": 0.97, "dft_eV": 0.99, "difference_as_percent": 1.7}, "search_by_charge": {"−1": "It found no state more than 0.05 eV lower."}}}, "HSE06": {"method": {"name": "HSE06 supercell at one k-point, with the atoms relaxed from where r²SCAN+rVV10 left them after a search in PBEsol, and corrected for its size", "program": "Our DFT code, after the semilocal runs in VASP 6.6.1, with our own scripts for the search, the relaxations and the size correction", "known_error": "As it's run here, 22 levels of single acceptors were 0.12 eV from measured ones on average, or 29% of their mean depth. It gave no value for 2 more, which may be the harder ones. The tests of the method as it's run here weren't blind: the calculation, and our rules for which values count, were refined after results on those cases had been seen, though nothing was fitted to them. It usually binds a localised hole less deeply than the study in r²SCAN does."}, "values": {"host_band_gap_eV": 1.34, "stable_charges": [0, -1], "further_charges_may_be_stable": true, "transition_levels": [{"charges": "0/-1", "above_valence_band_eV": 0.4, "below_conduction_band_eV": 0.94}]}}, "DD-RSH-CAM": {"method": {"name": "DD-RSH-CAM supercell at one k-point, with the atoms relaxed from where r²SCAN+rVV10 left them after a search in PBEsol, and corrected for its size", "program": "Our DFT code, after the semilocal runs in VASP 6.6.1, with our own scripts for the search, the relaxations and the size correction", "known_error": "As it's run here, 20 levels of single acceptors were 0.53 eV from measured ones on average, or 122% of their mean depth, and mostly too deep. We count that as a miss. It gave no value for 4 more, which may be the harder ones. The tests of the method as it's run here weren't blind: the calculation, and our rules for which values count, were refined after results on those cases had been seen, though nothing was fitted to them. Localised holes have come out over 1 eV too deep, which for Li in MgO is over 150% of the measured depth."}, "values": {"host_band_gap_eV": 1.42, "stable_charges": [0, -1], "further_charges_may_be_stable": true, "transition_levels": [{"charges": "0/-1", "above_valence_band_eV": 0.47, "below_conduction_band_eV": 0.96, "doubt": "One of its states may have a widely spread carrier, so it is less sure"}]}}}, "formation_energy_from_the_elements_in_mid_gap": {"about": "The guest comes from its element at 0 K, and any atom that it replaces returns to its own, so no compound limits their chemical potentials. The Fermi level is in the middle of HSE06's gap, and each method has its own lowest charge there. The elements have r²SCAN's structures and magnetic orders in each method, but for weak moments and moves worth under 0.05 eV, and any change that r²SCAN found in a larger supercell is added in each. Unless it's noted otherwise, the r²SCAN and rev-vdW-DF2 values are VASP's, shifted by our DFT code's difference from it on single points in r²SCAN. The HSE06 value comes from the same code and supercells as its levels, with no dispersion forces. The rev-vdW-DF2 value comes from single points in VASP on r²SCAN's structures and spins, at each charge within 0.5 eV of the lowest in r²SCAN. HSE06's and rev-vdW-DF2's formation energies haven't been checked against measurements.", "r²SCAN+rVV10": {"program": "VASP, shifted towards our DFT code", "charge": -1, "energy_eV": 0.99}, "HSE06": {"program": "our DFT code", "charge": -1, "energy_eV": 0.99, "by_charge_with_fermi_level_at_valence_band_top_eV": {"0": 1.27, "−1": 1.66}}, "rev-vdW-DF2": {"program": "VASP, shifted towards our DFT code", "charge": -1, "energy_eV": 1.07}, "agreement": {"on_the_sign": "they agree", "spread_eV": 0.08, "spread_as_percent_of_the_mean_size": 8}}, "explaining_quantities": {"about": "These are for the first supercell, and the charges that came out stable, except those whose energy is only an estimate. Each functional relaxes from the last one's structure, and stops once it's predicted to gain under 8 meV more (16 in r²SCAN, after its first step), so distances may be a few hundredths of an Å off its own minimum, or still the last one's. One k-point can split bonds that should be equal, by as much as 6% for a soft centre in a narrow gap, and so a splitting of that size doesn't show a real distortion. A guest's move off its site may be false too. Orbitals are Kohn–Sham ones at the supercell's one k-point, which misses the band edges, and count from that functional's own valence-band top with no correction for the cell's charge, so they aren't transition levels. The nearest atoms needn't all be bonded.", "host_band_edges_on_r²SCAN+rVV10's_structure_with_the_mean_potentials_aligned": {"r²SCAN+rVV10": {"valence_band_top_eV": 0.0, "conduction_band_bottom_eV": 1.02}, "HSE06": {"valence_band_top_eV": -0.25, "conduction_band_bottom_eV": 1.08}}, "host_static_permittivity_in_r²SCAN_principal_values": [11.1, 11.1, 11.2], "r²SCAN+rVV10": {"moments_and_shares": "within VASP's atomic spheres", "nearest_atoms_of_the_replaced_atom_Å": {"As": [2.49, 2.5], "Sb": [2.63, 2.63]}, "by_charge": {"0": {"is_settled": false, "nearest_atoms_Å": {"As": [2.61, 2.61], "Sb": [2.8, 2.82]}, "guest_off_its_site_Å": 0.13, "largest_move_of_a_host_atom_Å": 0.19, "percent_of_the_trapped_carrier_on_the_guest": 9}, "-1": {"no_atom_moved_in_this_functional": true, "nearest_atoms_Å": {"As": [2.61, 2.61], "Sb": [2.73, 2.73]}, "guest_off_its_site_Å": 0.04, "largest_move_of_a_host_atom_Å": 0.14, "the_cell's_moment_μB": 0, "highest_filled_orbital": {"eV": 0.1, "percent_on_the_guest": 10}, "lowest_empty_orbital": {"eV": 1.55, "percent_on_the_guest": 2}}}}, "HSE06": {"moments_and_shares": "Hirshfeld's and Voronoi's, in our DFT code", "nearest_atoms_of_the_replaced_atom_Å": {"As": [2.5, 2.5], "Sb": [2.62, 2.62]}, "by_charge": {"0": {"nearest_atoms_Å": {"As": [2.6, 2.6], "Sb": [2.82, 2.82]}, "guest_off_its_site_Å": 0.13, "largest_move_of_a_host_atom_Å": 0.17, "the_cell's_moment_μB": 1, "moment_on_the_guest_μB": 0.08, "highest_filled_orbital": {"eV": -0.17, "percent_on_the_guest": 6}, "lowest_empty_orbital": {"eV": 0.53, "percent_on_the_guest": 9}}, "-1": {"nearest_atoms_Å": {"As": [2.63, 2.63], "Sb": [2.75, 2.75]}, "guest_off_its_site_Å": 0.05, "largest_move_of_a_host_atom_Å": 0.16, "the_cell's_moment_μB": 0, "highest_filled_orbital": {"eV": 0.08, "percent_on_the_guest": 9}, "lowest_empty_orbital": {"eV": 1.9, "percent_on_the_guest": 1}}}}, "DD-RSH-CAM": {"moments_and_shares": "Hirshfeld's and Voronoi's, in our DFT code", "nearest_atoms_of_the_replaced_atom_Å": {"As": [2.5, 2.5], "Sb": [2.62, 2.62]}, "by_charge": {"0": {"nearest_atoms_Å": {"As": [2.61, 2.61], "Sb": [2.83, 2.84]}, "guest_off_its_site_Å": 0.13, "largest_move_of_a_host_atom_Å": 0.19, "the_cell's_moment_μB": 1, "moment_on_the_guest_μB": 0.08, "highest_filled_orbital": {"eV": -0.16, "percent_on_the_guest": 6}, "lowest_empty_orbital": {"eV": 0.66, "percent_on_the_guest": 8}}, "-1": {"nearest_atoms_Å": {"As": [2.64, 2.64], "Sb": [2.76, 2.77]}, "guest_off_its_site_Å": 0.05, "largest_move_of_a_host_atom_Å": 0.17, "the_cell's_moment_μB": 0, "highest_filled_orbital": {"eV": 0.09, "percent_on_the_guest": 9}, "lowest_empty_orbital": {"eV": 1.96, "percent_on_the_guest": 1}}}}}, "structure": {"host": {"relaxed_in": "r²SCAN+rVV10", "relaxed_by": "our DFT code", "cell": {"a": 4.179, "c": 5.918}, "sites": [["Al", "2g", 0, 0.5, 0.2691], ["Sb", "1a", 0, 0, 0], ["As", "1c", 0.5, 0.5, 0.5]], "starting_structure": "an ordered model of a disordered alloy, made by putting other elements into a structure from the Materials Project or the Crystallography Open Database and relaxing it with the learned potential PET-OMat"}, "defect_in_r²SCAN+rVV10": {"supercell_vectors_Å": [[-4.179, -8.358, -5.918], [4.179, -8.358, 5.918], [-8.358, 4.179, 5.918]], "the_16_nearest_atoms_from_the_guest_by_charge_Å": {"0, not settled": [["As", 2.24, -0.01, 1.34], ["As", -2.25, -0.02, 1.32], ["Sb", 0.0, 2.1, -1.86], ["Sb", -0.01, -2.13, -1.84], ["Al", 2.12, 2.07, 2.63], ["Al", -2.14, 2.06, 2.63], ["Al", 2.12, -2.1, 2.63], ["Al", -2.13, -2.1, 2.63], ["Al", -0.02, 4.1, -0.12], ["Al", 0.0, -4.14, -0.09], ["Al", 4.22, 0.0, -0.1], ["Al", -4.22, -0.03, -0.14], ["Al", -2.12, 2.08, -3.37], ["Al", 2.12, 2.07, -3.37], ["Al", 2.11, -2.12, -3.37], ["Al", -2.13, -2.14, -3.37]], "-1": [["As", 2.2, 0.0, 1.4], ["As", -2.21, 0.0, 1.39], ["Sb", -0.01, -2.13, -1.7], ["Sb", 0.0, 2.13, -1.7], ["Al", -2.12, -2.08, 2.7], ["Al", 2.13, 2.07, 2.7], ["Al", -2.13, 2.08, 2.7], ["Al", 2.13, -2.08, 2.71], ["Al", -0.01, 4.14, -0.06], ["Al", 0.01, -4.15, -0.06], ["Al", -4.21, -0.02, -0.03], ["Al", 4.21, 0.01, 0.01], ["Al", 2.09, 2.1, -3.25], ["Al", 2.08, -2.12, -3.24], ["Al", -2.08, 2.11, -3.26], ["Al", -2.09, -2.13, -3.25]]}}}, "notes": {"on all the methods": ["Charges from +1 to −1 were calculated, in a supercell of 48 atoms whose images lie 11.1 Å apart. There, at one mean-value k-point, away from Γ, VASP relaxed 32 defect structures with PBEsol, and then, with r²SCAN+rVV10, the best at each charge that the defect held. A relaxation stops, often at its first step in the second functional, once it is predicted to gain under 4 meV more in the first or 8 meV in the second (16 after its first step), and that gain is counted. One that runs out of steps may have up to 50 meV left. The size correction (after Kumagai and Oba) uses a static permittivity of 11.1 to 11.2 by axis. Of the structures in PBEsol, 20 began from random distortions, at charges of +1, 0 and −1, and five of these came to no usable end. Where PBEsol left other forms near the best there, the lowest few were relaxed in r²SCAN+rVV10 too. That stage found no clearly lower state that is counted.", "Only the nearest neighbours are listed, so longer bonds may be left out.", "Every value leaves out spin–orbit coupling, which in r²SCAN+rVV10 narrows the host's gap by 0.17 eV (17%).", "The host was relaxed with its symmetry kept. On a coarser k-mesh that both codes took, VASP's gap with the supercell's PAW files differs from our DFT code's in HSE06 by +0.025 eV (+1.9%), and in DD-RSH-CAM by +0.101 eV (+7.2%). The conduction-band bottom is set by our DFT code's gap, so depths below it from VASP's cells would change by as much against VASP's own.", "DD-RSH-CAM's share of exact exchange comes from the electronic permittivity in r²SCAN, and wasn't made self-consistent. Fitted to the screening in the random-phase approximation on r²SCAN's bands, its inverse range is 1.17 Å⁻¹.", "The search can still miss a lower structure. In 91 settled defects of a random sample, twelve further random starting structures at each charge that they held lowered the least energy at some Fermi level by over 0.1 eV in 11, in r²SCAN's first supercell. The median of those falls was 0.4 eV (17% of the gap), and the largest 1.9 eV. Counting unstable charges too, 27 of 424 states fell by over 0.1 eV. This record's values include no such further random structures.", "These energies are the first supercell's alone, at one k-point. ", "To scale any error here, 0.1 eV is 7.5% of this crystal's gap in HSE06. The tests and other runs of ours that the methods' notes cite mostly used earlier builds of the programs."], "on r²SCAN+rVV10": ["Aligned by the mean electrostatic potential, HSE06's valence-band top lies 0.25 eV below r²SCAN+rVV10's, and its conduction-band bottom 0.06 eV above r²SCAN+rVV10's, whose gap is 1.02 eV with the supercell's settings. Unless it is said below, a deep level stays put while those edges move, so its depth changes by that edge's shift.", "With r²SCAN+rVV10, VASP also ran the states that are stable or nearly so in a larger supercell, of 96 atoms whose images lie 14.5 Å apart, but at a charge of 0, a carrier that was held in the first cell didn't stay localised there by our test, which can be too strict. So they all keep the first cell's energies, of which that state's is less sure than usual. In the larger cell the trapped hole spread out. So it isn't settled that the hole traps itself, and its trapped structure may come from the first cell's small size.", "It isn't known whether the defect can turn positive.", "At a charge of −1, it has 2 As at 2.61 Å and 2 Sb at 2.73 Å, where Al had 2 As at 2.50 Å and 2 Sb at 2.63 Å. At a charge of 0 the defect has the localised hole. 25% of its orbital is on one Sb, with 44% in all on three more Sb and 9% on one Cd, up to 7.1 Å away. The first Sb's 3 bonds to Al, of 2.60 Å, lengthen by between 0.02 and 0.05 Å, and its bond to Cd, of 2.73 Å, lengthens by 0.09 Å.", "These energies put the crystal 37 meV per atom above its competing phases of other formulas, so it is taken as level with them, which narrows the chemical potentials' range or fixes them.", "The following capture's numbers are only for information, and aren't settled, since the energy of one of its two charges isn't. At a charge of 0 the defect can capture an electron from the conduction-band bottom, which frees 0.83 eV. The atoms then move, by 1.8 amu^½ Å in mass-weighted distance, and give 0.15 eV to phonons, so the emission peaks at 0.69 eV. Of that relaxation, 0.03 eV is the correction for the cell's size, mostly for the ions' polarisation beyond it. The motion and its forces are only those within the cell. By the forces that set off that motion, the phonons' mean energy is 33 meV, and so the Huang–Rhys factor is 4.5. That makes the band 0.16 eV wide at half its height in the cold, and 0.22 eV at 300 K. The two states' parabolas cross 0.79 eV up, which is the classical barrier to capture without light. Any error in HSE06's gap passes into these energies.", "At a charge of 0 the hole was trapped only in the first supercell, so it may be shallow, and that charge's energy and levels aren't settled.", "These numbers aren't settled, and are only for information. With the Fermi level at the valence-band top, the formation energy came out at 0.84 eV at a charge of 0. A localised carrier's energy is from an orbital of the distorted cell without it, and moves with its band edge from r²SCAN to HSE06. Counted from the valence-band top, the runs put the level (0/−1) at 0.50 eV.", "The chemical potentials rest on energies at 0 K in r²SCAN+rVV10, by our DFT code, of the elements, the host and any competing phases, each relaxed within its symmetry and searched for lower magnetic states in small cells. Those phases were picked from lists of known and predicted crystals by earlier calculations and learned potentials' estimates, so one may have been missed. Unmeasured cells that seem to be only the host with a little of the guest weren't counted.", "The formation energy depends only on the difference between the two chemical potentials, and other pairs may give the same."], "on HSE06": ["Our DFT code then relaxed the perfect cell and four of the defect's structures in HSE06, on the same lattice but without dispersion forces. The perfect cell's atoms moved by up to 0.01 Å, which gained 0.01 eV, and the defect's structures were given the same moves beforehand. The valence-band top and the gap of 1.34 eV are HSE06's by our DFT code for the crystal's own cell, whose atoms were relaxed likewise, but on a k-mesh and with its symmetry kept. That widened the gap by 0.01 eV.", "At each structure's end our DFT code searched for a lower electronic state, with the net spin free. The atoms were held in that search, so it can miss a state that is lower only once they have moved. For the states that count it found none more than 0.03 eV lower.", "With r²SCAN+rVV10, VASP also ran the states that are stable or nearly so in a larger supercell, of 96 atoms whose images lie 14.5 Å apart, but at a charge of 0, a carrier that was held in the first cell didn't stay localised there by our test, which can be too strict. So they all keep the first cell's energies, of which that state's is less sure than usual.", "As the Fermi level rises through the gap, the defect's charge goes from 0 to −1. (0/−1) lies 0.40 eV above the valence-band top and 0.94 eV below the conduction-band bottom. No positive state was found to be stable in the gap (but no starting structure put a second hole into the first one's distortion).", "Counting from the valence-band top, the study from r²SCAN+rVV10's energies, in HSE06's gap of 1.33 eV on r²SCAN's structure, has (0/−1) at 0.50 eV. That study's energy at a charge of 0 isn't plain r²SCAN's, whose self-interaction tends to spread a carrier. The trapped hole's energy is taken from its orbital, as calculated in the same structure without that carrier. Not all of that study's levels are settled.", "At a charge of −1, it has 2 As at 2.63 Å and 2 Sb at 2.75 Å, where Al had 2 As at 2.50 Å and 2 Sb at 2.62 Å. At a charge of 0, with one unpaired electron and 49% of the atoms' spin on two Sb, it has 2 As at 2.60 Å and 2 Sb at 2.82 Å, where Al had 2 As at 2.50 Å and 2 Sb at 2.62 Å.", "The defect's own relaxation in HSE06 gained 0.01 eV at 0 and 0.01 eV at −1. With self-interaction taken out, the study in r²SCAN traps a hole 0.50 eV from the valence-band top, at a charge of 0. Methods can differ by half an eV or more on such a carrier, even on one structure.", "At a charge of 0 the defect can capture an electron from the conduction-band bottom, which frees 0.94 eV. The atoms then move, by 1.8 amu^½ Å in mass-weighted distance, and give 0.20 eV to phonons, so the emission peaks at 0.74 eV. Of that relaxation, 0.03 eV is the correction for the cell's size, mostly for the ions' polarisation beyond it. The motion and its forces are only those within the cell. By the forces that set off that motion, the phonons' mean energy is 34 meV, and so the Huang–Rhys factor is 6.1. That makes the band 0.19 eV wide at half its height in the cold, and 0.26 eV at 300 K. The two states' parabolas cross 0.67 eV up, which is the classical barrier to capture without light. Any error in HSE06's gap passes into these energies. Stiff modes rule the phonons' mean energy, so the Huang–Rhys factor is a lower bound. This hybrid's light, as it's calculated here, wasn't checked against measurement. In r²SCAN+rVV10 a carrier at a charge of 0 didn't stay localised in the larger supercell. The hybrid wasn't run there, so the first cell's small size may be what holds its own, and this capture's numbers are less sure. This capture's relaxation rests on one k-point in the first supercell, and has no usable check on more. ", "These further numbers aren't settled. A state at a charge of +1 isn't counted, since a carrier is held only weakly or loosely, and a distortion that wasn't calculated might trap it. If it is counted, then by HSE06's own states, at +1, 0 and −1, the uncounted state at a charge of +1 misses being stable by 0.10 eV. The energy of so spread a hole depends on the cell. At its one k-point, the perfect crystal's highest filled level lies 0.36 eV below the valence-band top, and the hole gains up to 0.11 eV by exchange with itself."], "on DD-RSH-CAM": ["Our DFT code then relaxed the perfect cell and four of the defect's structures in DD-RSH-CAM, on the same lattice but without dispersion forces. The perfect cell's atoms moved by up to 0.01 Å, which gained 0.00 eV, and the defect's structures were given the same moves beforehand. The valence-band top and the gap of 1.42 eV are DD-RSH-CAM's by our DFT code for the crystal's own cell, whose atoms were relaxed likewise, but on a k-mesh and with its symmetry kept. That widened the gap by 0.01 eV. DD-RSH-CAM's share of exact exchange falls from 100% at short range to 11% at long range, which is the inverse of the crystal's electronic permittivity, and is half way between at 0.4 Å.", "At each structure's end our DFT code searched for a lower electronic state, with the net spin free. The atoms were held in that search, so it can miss a state that is lower only once they have moved. For the states that count it found none more than 0.03 eV lower.", "With r²SCAN+rVV10, VASP also ran the states that are stable or nearly so in a larger supercell, of 96 atoms whose images lie 14.5 Å apart, but at a charge of 0, a carrier that was held in the first cell didn't stay localised there by our test, which can be too strict. So they all keep the first cell's energies, of which that state's is less sure than usual.", "As the Fermi level rises through the gap, the defect's charge goes from 0 to −1. (0/−1) lies 0.47 eV above the valence-band top and 0.96 eV below the conduction-band bottom. No positive state was found to be stable in the gap (but no starting structure put a second hole into the first one's distortion).", "Counting from the valence-band top, the study from r²SCAN+rVV10's energies, in HSE06's gap of 1.3 eV, has (0/−1) at 0.50 eV. That puts (0/−1) 0.83 eV below HSE06's conduction-band bottom. That study's energy at a charge of 0 isn't plain r²SCAN's, whose self-interaction tends to spread a carrier. The trapped hole's energy is taken from its orbital, as calculated in the same structure without that carrier. Not all of that study's levels are settled.", "At a charge of −1, it has 2 As at 2.64 Å and 2 Sb at 2.76 Å, where Al had 2 As at 2.50 Å and 2 Sb at 2.62 Å. At a charge of 0, with one unpaired electron and 49% of the atoms' spin on two Sb, it has 2 As at 2.61 Å and 2 Sb at 2.83 Å, where Al had 2 As at 2.50 Å and 2 Sb at 2.62 Å.", "The defect's own relaxation in DD-RSH-CAM gained 0.01 eV at 0 and 0.01 eV at −1. At a charge of 0 a carrier has a wide orbital, which in so small a cell gains up to 0.18 eV too much by exchange with itself, so it may be bound that much less. With self-interaction taken out, the study in r²SCAN traps a hole 0.50 eV from the valence-band top, at a charge of 0. Methods can differ by half an eV or more on such a carrier, even on one structure.", "The following capture's numbers are only for information, and aren't settled, since a carrier has a wide orbital, which so small a cell confines. At a charge of 0 the defect can capture an electron from the conduction-band bottom, which frees 0.96 eV. The atoms then move, by 1.8 amu^½ Å in mass-weighted distance, and give 0.20 eV to phonons, so the emission peaks at 0.75 eV. Of that relaxation, 0.03 eV is the correction for the cell's size, mostly for the ions' polarisation beyond it. The motion and its forces are only those within the cell. By the forces that set off that motion, the phonons' mean energy is 33 meV, and so the Huang–Rhys factor is 6.2. That makes the band 0.19 eV wide at half its height in the cold, and 0.26 eV at 300 K. The two states' parabolas cross 0.69 eV up, which is the classical barrier to capture without light. Any error in DD-RSH-CAM's gap passes into these energies.", "These further numbers aren't settled. A state at a charge of +1 isn't counted, since a carrier is held only weakly or loosely, and a distortion that wasn't calculated might trap it. If it is counted, then by DD-RSH-CAM's own states, at +1, 0 and −1, the uncounted state at a charge of +1 misses being stable by 0.03 eV. The energy of so spread a hole depends on the cell. At its one k-point, the perfect crystal's highest filled level lies 0.36 eV below the valence-band top, and the hole gains up to 0.18 eV by exchange with itself."]}, "run_times": ["HSE06 single point, with a search for lower states, in our DFT code, 2 runs (48 atoms): 62 to 80 s each on 8 vCPUs (AMD EPYC).", "HSE06 relaxation, with a search for lower states, in our DFT code, 5 runs (48 atoms): 55 to 896 s each on 8 vCPUs (AMD EPYC, Intel Xeon).", "HSE06 band edges of the host in our DFT code (4 atoms): 5 s on 16 vCPUs (AMD EPYC).", "HSE06 relaxation of the host's own cell in our DFT code (4 atoms): 9 s on 8 vCPUs (AMD EPYC).", "HSE06 band edges of the host in our DFT code (4 atoms): 7 s on 8 vCPUs (AMD EPYC).", "DD-RSH-CAM single point, with a search for lower states, in our DFT code, 2 runs (48 atoms): 72 to 116 s each on 8 vCPUs (AMD EPYC).", "DD-RSH-CAM relaxation, with a search for lower states, in our DFT code, 5 runs (48 atoms): 111 to 643 s each on 8 vCPUs (AMD EPYC, Intel Xeon).", "DD-RSH-CAM band edges of the host in our DFT code (4 atoms): 6 s on 16 vCPUs (AMD EPYC).", "DD-RSH-CAM relaxation of the host's own cell in our DFT code (4 atoms): 16 s on 8 vCPUs (Intel Xeon).", "DD-RSH-CAM band edges of the host in our DFT code (4 atoms): 11 s on 8 vCPUs (AMD EPYC).", "HSE06 single point of a reference in our DFT code, 2 runs (1 to 2 atoms): 11 to 17 s each on 8 vCPUs (AMD EPYC).", "r²SCAN+rVV10 single point, with a search for lower states, in our DFT code, 3 runs (48 atoms): 30 to 32 s each on 8 vCPUs (AMD EPYC).", "r²SCAN+rVV10 single point of a reference in our DFT code, 2 runs (1 to 2 atoms): 4 s each on 8 vCPUs (AMD EPYC)."]}